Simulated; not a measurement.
{"reaction": "SiH2Me2 + HF → SiH2MeF + CH4", "what": "Exchange of Me in dimethylsilane with HF, in the gas", "ligands": {"Me": "methyl"}, "about": "Each species is calculated as one uncharged molecule in vacuum, in its lowest form found, whatever its form in a real solid, liquid or vapour. Molecules are chosen to fill series, and some have never been made.", "series": ["Exchange of X in SiH2X2 with HF, in the gas", "Exchange of Me in SiMe2Z2 with HF, in the gas", "Exchange of Me in SiH2Me2 with a co-reactant, in the gas"], "method": {"program": "The DFT code, in Gaussian basis sets, with all electrons and scalar relativity (X2C).", "structures": "Shapes, conformers and spins were searched with the learned potential OrbMol-v2. The lowest few of each spin were then relaxed in PBE0-D3(BJ), which also gave the harmonic vibrations. That used x2c-TZVPPall on C and H, and the energies' basis on other atoms.", "energies": "Single points on those structures, each with a search for lower electronic states, in x2c-TZVPPall (quadruple zeta from K on) with added diffuse functions, and with no counterpoise correction. Open shells are unrestricted, and so is a singlet where that lowers it. Each species has the spin that is lowest in ωB97M-V, which is the main method. ωB97M(2) is a double hybrid.", "CCSD(T)": "On restricted Hartree–Fock orbitals, in x2c-TZVPPall, plus MP2's change on going to x2c-QZVPPall with added diffuse functions. Hf to Hg instead have cc-pwCVTZ-PP and cc-pwCVQZ-PP, with core potentials. The valence is correlated, with any shells just under it, and the rest is frozen. It isn't extrapolated to a complete basis.", "thermal_terms": "An ideal gas at 1 bar, of rigid rotors with PBE0-D3(BJ)'s unscaled harmonic vibrations. The entropy of modes under about 100 cm⁻¹ is damped by Grimme's formula. Only one conformer counts, so entropies and free energies of floppy molecules are rough. All the methods share these terms, and the spin–orbit shift.", "charges_and_bond_orders": "Intrinsic charges and spin populations come from the DFT code's own form of intrinsic atomic orbitals, and bond orders are Wiberg–Mayer indices in similar orbitals.", "spin_orbit_coupling": "Only degenerate radicals' first-order lowering is counted, from their PBE0 orbitals, or for a free atom from the DFT code's built-in PBE atom."}, "check_against_measurements": "On 30 measured exchange enthalpies (nearly all the mean, per ligand, of replacing all of a centre's halides, methyls or hydrides with HF or water), ωB97M-V is off by a mean of 5 kJ/mol (11%), and passes the marks that were set beforehand. Its changes between like molecules are 19% off, and 58 of the 58 clear ones have the right sign. The other methods' mean errors are PBE0-D3(BJ) 15% on 32, r²SCAN-D4 10% on 32, ωB97M(2) 9.7%, CCSD(T) 7.6%. Cases that the two ωB97M functionals were probably fitted to don't count for those.", "check_of_the_search": "Of 139 random reactions that were searched again, with 2.5 times the effort and other random starts, 0 of 263 species and 2 of 32 saddles came out over 4 kJ/mol lower. The largest fall in a barrier was 41 kJ/mol (13%). The reaction enthalpies moved by a mean of 0.1 kJ/mol (0.04%). That leaves out 1 whose repeat hadn't ended.", "products_less_reactants": {"enthalpy_at_298_K_kJ_per_mol": {"ωB97M-V": -137.6, "PBE0-D3(BJ)": -128.2, "r²SCAN-D4": -141.2, "ωB97M(2)": -138.0, "CCSD(T)": -138.8}, "agreement": "The 5 values agree on its sign. They span 13 kJ/mol, or 9% of ωB97M-V's.", "its_parts_kJ_per_mol": {"ωB97M-V electronic energy": -140.4, "spin–orbit shift": 0.0, "PBE0-D3(BJ) zero-point energy": 4.2, "heating to 298 K": -1.3}, "PBE0-D3(BJ)_entropy_at_298_K_J_per_mol_K": 2, "ωB97M-V_Gibbs_energy_at_1_bar_kJ_per_mol": {"298 K": -138, "500 K": -138, "700 K": -137}, "D3(BJ)_dispersion's_part_of_PBE0's_value_kJ_per_mol": 3.9}, "barrier": {"path": "One step, in the reactant's spin, in which one molecule of the co-reactant binds to the centre, and passes a hydrogen to the leaving ligand's donor atom. No other mechanism was searched, and one may be faster. Any complex of the two reactants isn't calculated here. Where a Lewis acid meets a base such as NH3 or H2O, the barrier from their complex can be higher by 100 kJ/mol or more.", "search": "It's the lowest found in 16 tries with the learned potential OrbMol-v2, refined in PBE0-D3(BJ). Only the potential's own saddle, which lies close by, was followed downhill to both sides.", "check_against_measurements": "This kind of step is unchecked, as the check had no such case. A check on 9 measured activation energies (of β-hydride elimination from alkyls of B, Al and Ga, and of the decay of SiH4, Si2H6 and GeH4) missed its marks, as only 5 gave a saddle in PBE0. With ωB97M-V added for such saddles, 9 of the same cases give one, and ωB97M-V is off by a mean of 10 kJ/mol (6.3%), and most on Si2H6, whose saddle lies under its products. Its changes between like molecules are 83% off, and too few are clear for a verdict.", "from_the_separate_reactants_to_the_saddle_without_tunnelling": {"enthalpy_at_298_K_kJ_per_mol": {"ωB97M-V": 139.6, "PBE0-D3(BJ)": 134.3, "r²SCAN-D4": 124.1, "ωB97M(2)": 148.1, "CCSD(T)": 153.4}, "agreement": "The 5 values agree on its sign. They span 29 kJ/mol, or 21% of ωB97M-V's.", "its_parts_kJ_per_mol": {"ωB97M-V electronic energy": 145.3, "spin–orbit shift": 0.0, "PBE0-D3(BJ) zero-point energy": 0.1, "heating to 298 K": -5.7}, "PBE0-D3(BJ)_entropy_at_298_K_J_per_mol_K": -134, "ωB97M-V_Gibbs_energy_at_1_bar_kJ_per_mol": {"298 K": 180, "500 K": 208, "700 K": 236}, "D3(BJ)_dispersion's_part_of_PBE0's_value_kJ_per_mol": -4.5}, "saddle_in_PBE0-D3(BJ)": {"imaginary_wavenumber_cm⁻¹": 960, "breaking": [{"bond": "F–H", "length_Å": 1.22, "order": 0.29}, {"bond": "Si–C", "length_Å": 2.136, "order": 0.46}], "forming": [{"bond": "C–H", "length_Å": 1.309, "order": 0.44}, {"bond": "Si–F", "length_Å": 1.994, "order": 0.23}], "moving_hydrogen's_intrinsic_charge_e": 0.36, "centre's_intrinsic_charge_e": 1.02, "atoms_Å": "Si 0.000 0.000 0.000; H 0.959 -1.111 0.319; H -0.925 -0.649 -0.954; C -0.596 0.533 1.679; H 0.163 1.152 2.165; H -0.749 -0.348 2.306; H -1.516 1.112 1.619; C 1.720 0.938 -0.852; H 1.957 1.871 -1.384; H 1.992 0.119 -1.513; H 2.328 0.927 0.050; F -0.659 1.723 -0.757; H 0.530 1.483 -0.886"}}, "rates": {"method": "Transition-state theory for this one path, with no tunnelling or recrossing, for a free precursor molecule in 100 Pa of the co-reactant. It's capped where the step or its reverse would outrun the collisions of hard spheres 5 Å across. Where the two bind by over about 90 kJ/mol, most of the precursor can be held as their complex, and reacts more slowly than this. It's the forward rate alone, in the high-pressure limit, so a small molecule at a reactor's pressure can be far slower, and a surface far faster. The rates aren't checked against measurements, and an error of 10 kJ/mol changes one 8-fold at 300 °C. The methods share their entropies, whose error can be tenfold too, and isn't in the spread.", "200 °C": {"log10_of_the_rate_per_s": {"ωB97M-V": -12.5, "PBE0-D3(BJ)": -11.9, "r²SCAN-D4": -10.8, "ωB97M(2)": -13.5, "CCSD(T)": -14.1}, "spread_across_methods_in_powers_of_ten": 3.2, "in_ωB97M-V": {"set_by": "the saddle", "ΔH_kJ_per_mol": 138, "log10_of_the_prefactor_of_exp(−ΔH/RT)_per_s": 2.8}}, "300 °C": {"log10_of_the_rate_per_s": {"ωB97M-V": -9.8, "PBE0-D3(BJ)": -9.3, "r²SCAN-D4": -8.4, "ωB97M(2)": -10.6, "CCSD(T)": -11.1}, "spread_across_methods_in_powers_of_ten": 2.7, "in_ωB97M-V": {"set_by": "the saddle", "ΔH_kJ_per_mol": 138, "log10_of_the_prefactor_of_exp(−ΔH/RT)_per_s": 2.8}}, "400 °C": {"log10_of_the_rate_per_s": {"ωB97M-V": -7.9, "PBE0-D3(BJ)": -7.5, "r²SCAN-D4": -6.7, "ωB97M(2)": -8.5, "CCSD(T)": -9.0}, "spread_across_methods_in_powers_of_ten": 2.3, "in_ωB97M-V": {"set_by": "the saddle", "ΔH_kJ_per_mol": 138, "log10_of_the_prefactor_of_exp(−ΔH/RT)_per_s": 2.9}}}, "species": [{"species": "SiH2Me2", "name": "dimethylsilane", "formula": "C2H8Si", "spin": "singlet", "starts_relaxed": {"by the learned potential": 16, "by DFT, until clearly higher": 1}, "in_PBE0-D3(BJ)": {"bonds_to_the_centre": [{"ligand": "H", "count": 2, "distances_Å": {"Si–H": 1.491}, "bond_order": 0.94, "relaxed_force_constant_N_per_m": 275, "ligand's_intrinsic_charge_e": -0.14}, {"ligand": "Me", "count": 2, "distances_Å": {"Si–C": 1.871}, "bond_order": 0.93, "relaxed_force_constant_N_per_m": 288, "ligand's_intrinsic_charge_e": -0.28}], "angles_degrees": {"C–Si–C": [111], "C–Si–H": [110], "H–Si–H": [107]}, "centre's_charge_e": {"intrinsic": 0.84, "Bader": 2.77}, "dipole_moment_D": 0.8, "highest_filled_level_eV": -8.82, "orbital_gap_eV": 8.66, "zero_point_energy_kJ_per_mol": 236.2, "entropy_at_298_K_J_per_mol_K": 297, "strongest_harmonic_infrared_bands_[cm⁻¹,km/mol]": [[877, 70], [920, 219], [956, 93], [1276, 45], [2192, 272]], "atoms_Å": "Si 0.000 0.000 0.000; H 0.494 -1.394 -0.186; H -1.256 0.135 -0.792; C -0.367 0.297 1.811; H 0.536 0.181 2.414; H -1.112 -0.409 2.181; H -0.752 1.306 1.969; C 1.277 1.207 -0.643; H 0.927 2.236 -0.537; H 1.488 1.031 -1.699; H 2.215 1.111 -0.091"}}, {"species": "HF", "name": "hydrogen fluoride", "formula": "HF", "smiles": "F", "spin": "singlet"}, {"species": "SiH2MeF", "name": "fluoro(methyl)silane", "formula": "CH5FSi", "spin": "singlet", "starts_relaxed": {"by the learned potential": 16, "by DFT, until clearly higher": 3}, "in_PBE0-D3(BJ)": {"bonds_to_the_centre": [{"ligand": "H", "count": 2, "distances_Å": {"Si–H": 1.484}, "bond_order": 0.92, "relaxed_force_constant_N_per_m": 284, "ligand's_intrinsic_charge_e": -0.16}, {"ligand": "Me", "count": 1, "distances_Å": {"Si–C": 1.852}, "bond_order": 0.91, "relaxed_force_constant_N_per_m": 305, "ligand's_intrinsic_charge_e": -0.29}, {"ligand": "F", "count": 1, "distances_Å": {"Si–F": 1.605}, "bond_order": 0.65, "relaxed_force_constant_N_per_m": 502, "ligand's_intrinsic_charge_e": -0.57}], "angles_degrees": {"C–Si–F": [109], "C–Si–H": [112], "F–Si–H": [107], "H–Si–H": [110]}, "centre's_charge_e": {"intrinsic": 1.17, "Bader": 2.92}, "dipole_moment_D": 1.77, "highest_filled_level_eV": -9.25, "orbital_gap_eV": 9.09, "zero_point_energy_kJ_per_mol": 147.7, "entropy_at_298_K_J_per_mol_K": 286, "strongest_harmonic_infrared_bands_[cm⁻¹,km/mol]": [[765, 52], [880, 47], [948, 234], [970, 113], [2229, 248]], "atoms_Å": "Si 0.000 0.000 0.000; H -0.678 1.124 -0.691; H 1.373 0.406 0.389; C -0.975 -0.590 1.460; H -1.079 0.216 2.191; H -0.480 -1.430 1.950; H -1.976 -0.906 1.161; F 0.142 -1.195 -1.063"}}, {"species": "CH4", "name": "methane", "formula": "CH4", "smiles": "C", "spin": "singlet"}], "run_times": ["search over shapes, conformers and spins, with the learned potential OrbMol-v2, 4 runs (2 to 11 atoms): 10 to 17 s each on 4 vCPUs (AMD EPYC).", "PBE0-D3(BJ) relaxations and vibrations, in the DFT code, 4 runs (2 to 11 atoms): 4 to 37 s each on 4 vCPUs (AMD EPYC).", "single points in four functionals, with PBE0's charges and bond orders, in the DFT code, 5 runs (2 to 13 atoms): 9 to 53 s each on 4 vCPUs (AMD EPYC).", "CCSD(T) in a triple-zeta basis, and MP2 in a quadruple-zeta one, in the DFT code, 2 runs (8 to 11 atoms): 11 to 12 s each on 8 vCPUs (AMD EPYC).", "CCSD(T) in a triple-zeta basis, and MP2 in a quadruple-zeta one, in the DFT code, 2 runs (2 to 5 atoms): 3 to 5 s each on 4 vCPUs (AMD EPYC).", "search for the saddle point, with the learned potential OrbMol-v2 (13 atoms): 122 s on 4 vCPUs (AMD EPYC).", "PBE0-D3(BJ) saddle search and vibrations, in the DFT code (13 atoms): 63 s on 4 vCPUs (AMD EPYC).", "CCSD(T) in a triple-zeta basis, and MP2 in a quadruple-zeta one, in the DFT code (13 atoms): 31 s on 16 vCPUs (AMD EPYC)."]}